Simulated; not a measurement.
{"formula": "KRe2O4F7", "space_group": "P2/c", "property": "orbital make-up of the electronic states", "method": {"name": "r²SCAN+rVV10, with Löwdin's projections of the states", "program": "our DFT code", "known_error": "In our tests on 61 crystals, our DFT code and VASP agreed within 0.05 eV on a centre and 1 point on a share nine times in ten, but another choice of orbitals often changes a share by 10 to 60% of itself, and typically moves a centre by 0.1 eV, or by 0.3 for an early metal's d and 0.7 for a metal's p."}, "notes": ["Our DFT code projects the states on free atoms' orbitals, made orthogonal by Löwdin's method, and our own script averages over energy, so counts and shares are approximate.", "A shell's centre is the mean energy of the middle 80% of its filled states, over all its element's atoms, and its marks are the means around their 10% and 90% points. Its count includes its share of the bonds, so a formally empty shell has one too.", "What a shell has below the lowest energy that is counted, as in the 2s bands of N, O and F, is left out, so its count can be short.", "Energies are from the valence-band top, and states are counted down to −12 eV, or −17 for K 3p. A shell may have gaps between its marks, so its centre is a mean and needn't be a level. Weight in a distant band can pull a mark far out, and the centre too.", "The shares of the highest filled and the lowest empty state are means over any states that are degenerate with them. Those within 0.3 eV can differ, since a flatter band nearby can outweigh that state.", "The rest of the states lies in shells that aren't named, such as most elements' outer s, or in no orbital, as between the atoms. Most metals' empty p shells aren't projected on, so their neighbours' counts and shares take in part of that weight.", "These states are calculated without spin–orbit coupling, which would split Re 5d.", "The remaining notes are on the crystal's structure and ground state.", "The gap of a halide in r²SCAN+rVV10 is typically 25 to 35% too narrow, by our tests."], "values": {"filled_shells": {"K 3p": {"electrons_per_atom": 6.0, "centre_eV": -9.48, "lower_mark_eV": -9.5, "upper_mark_eV": -9.4}, "Re 5d": {"electrons_per_atom": 3.7, "centre_eV": -4.65, "lower_mark_eV": -5.5, "upper_mark_eV": -2.6}, "O 2p": {"electrons_per_atom": 4.5, "centre_eV": -1.97, "lower_mark_eV": -4.7, "upper_mark_eV": -0.3}, "F 2p": {"electrons_per_atom": 5.5, "centre_eV": -2.64, "lower_mark_eV": -5.2, "upper_mark_eV": -1.1}}, "shares_within_0.3_eV_of_the_valence_band_top_percent": {"O 2p": 86, "F 2p": 13, "the rest": 1}, "shares_within_0.3_eV_of_the_conduction_band_bottom_percent": {"Re 5d": 56, "O 2p": 25, "F 2p": 16, "the rest": 3}, "shares_of_the_highest_filled_state_percent": {"O 2p": 87, "F 2p": 12, "the rest": 1}, "shares_of_the_lowest_empty_state_percent": {"Re 5d": 58, "O 2p": 23, "F 2p": 16, "the rest": 3}}, "structure": {"cell": {"a": 5.413, "b": 4.932, "c": 14.883, "beta": 105.39}, "sites": [["K", "2e", 0, 0.1629, 0.25], ["Re", "4g", 0.3737, 0.2563, 0.6085], ["O", "4g", 0.2502, 0.3907, 0.5028], ["O", "4g", 0.3615, 0.0926, 0.9032], ["F", "2f", 0.5, 0.8989, 0.25], ["F", "4g", 0.1183, 0.3799, 0.6682], ["F", "4g", 0.1736, 0.0564, 0.0941], ["F", "4g", 0.4501, 0.4386, 0.3351]], "relaxed_in": "r²SCAN+rVV10", "starting_structure": "a measured one from the Crystallography Open Database"}, "ground_state": {"method": "r²SCAN+rVV10", "program": "our DFT code", "energy_above_hull_meV_per_atom": 0, "magnetic_order": "none"}, "notes_on_the_results": {"notes": ["The highest energy at which K 3p holds most of the states is −9.44 eV, and the next band begins 3.65 eV above that.", "The remaining notes are on the crystal's structure and ground state.", "Its volume ends 8% smaller than in the measured structure from which it began. The calculation leaves out thermal and zero-point expansion."]}, "run_times": {"this_property": ["Our DFT code, r²SCAN+rVV10 single point with density of states (28 atoms, 75 k-points, 484-point k-mesh for the density of states): 52 s on 16 vCPUs (AMD EPYC)."]}}